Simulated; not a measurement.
{"step": "Mo((CH3)3CN)2Cl2* → Mo((CH3)3CN)2Cl* + Cl*", "face": "Mo(110)", "about": "Part of a network of reactions for the thermal atomic layer deposition of Mo on itself. The slab was cut from the crystal at rev-vdW-DF2's lattice (a = 3.149 Å), and is 6.7 Å thick, with its lowest 50% of atoms held. In rev-vdW-DF2's tests of this slab with Cl, CO and an adatom, a finer k-mesh than the energies' moved an energy of adsorption by up to 0.03 eV (1.5%), a wider cell (where the site was the same) by 0.02 eV (0.8%), and more held layers by 0.02 eV (0.9%), where the percentages are of those energies' mean size. ", "method": "Plane-wave PAW DFT in our DFT code. rev-vdW-DF2 made the structures and vibrations, from starts that learned potentials proposed, and r²SCAN+rVV10, optB88-vdW and RPBE are single points on those structures. optB88-vdW is close kin to rev-vdW-DF2, so their agreement shows little, and RPBE has no dispersion, so it binds large fragments too weakly. A star marks what is adsorbed. Each fragment is alone in its cell on a clean face, where a film that grows is crowded and rough. Energies are electronic, with no zero-point energy unless they say so. The slab is Mo100, with its lowest 50 atoms held, in a cell of 1.75 nm² by 25 Å, with a dipole correction. Its k-mesh is 2×2 shifted for structures and 3×3 for energies, which are extrapolated from a Gaussian smearing of 0.2 eV. Each energy had a search for lower electronic states. rev-vdW-DF2's also tested for a magnet, and the other methods have spin only where it found one. Wavenumbers are with the slab held still, so by the reduced mass the stretch of a bond to one of its atoms is too low, by up to about half where that atom is much the lighter. Reactants and products are each at their lowest found, and apart, from runs that aren't among those timed here. For a metal complex that any cycle doses, a whole silane, H2, O2, O3 and N2O, that is only among the forms in which it lands from the gas. Free molecules and solids were relaxed in rev-vdW-DF2 too, in cells and meshes of their own, and each method has one cutoff for them and the slab. Atoms count as bonded within 1.22 times the sum of their covalent radii plus 0.1 Å, and hollows of different stacking aren't told apart.", "search": "The learned potential PET-MAD began 18 scans and 40 guesses with the bonds half made, and refined the lowest, which it also tried at 24 other places. Another learned potential climbed from 32 copies of the lowest tops. DFT tried 3 of the lowest paths, and a lower one may exist. Moves between sites and conformers are taken to be faster than the step. One calculator jumped between all these structures, which is the likely cause of any warning on its trajectory's energy.", "known_errors": ["Against 15 barriers of small molecules on Ru, Rh, Ir and NiAl, derived from measurements (three are those of functionals that match molecular beams, one of them RPBE), the mean absolute error was 0.41 eV (46% of the mean size) in rev-vdW-DF2, 0.50 (55%) in r²SCAN+rVV10, 0.35 (39%) in optB88-vdW and 0.16 (18%) in RPBE. On average rev-vdW-DF2 put the 7 from the gas 0.56 eV (77%) too low, the 5 splittings on the surface 0.29 eV (31%) too low and the 3 recombinations 0.28 eV (22%) too high. In rev-vdW-DF2, 29 differences between them of over 0.2 eV (0.87 on average) were 58% off, and 86% had the right sign. So rev-vdW-DF2 missed our pass mark (0.2 eV and 25%, with differences under 50% off and 85% right in sign). RPBE met it. Trends between faces are barely tested. No measured case had a halogen, a precursor or a large ligand, or was on Mo or a silicide.", "In all 26 whole reactions that were checked against tabulated enthalpies (of metal halides, carbonyls and RuO₄), all four methods put the way from the gaseous precursor to the film too far uphill, by a mean 1.6 to 1.9 eV a molecule (47% to 57% of the mean size). Their spread doesn't show this error, and how it's shared among the steps is unknown.", "A random 162 steps were searched again on PET-MAD alone, about three times as hard and from another seed. In rev-vdW-DF2 its top was over 0.1 eV lower (about 14% of a typical barrier) in 24, and that much higher in 11. Only 10 of the lower ones were converged saddles that lead to the products, and those were at most 0.5 eV lower.", "As a test of the program alone, VASP made r²SCAN+rVV10 single points on the same structures for 1099 steps of smaller fragments without spin. Its barriers differed from our DFT code's by a mean 0.004 eV (0.6% of their mean size), and by at most 0.03."], "outcome": "The top is a saddle that was converged on DFT's forces, with a negative curvature along its mode. DFT relaxations from its two sides gave the structures before and after it. Those could stop at 0.05 eV/Å, so either may be a shelf and no true minimum. The Mo–Cl distance is already 3.14 Å in the minimum before this saddle, which is past what counts as a bond. ", "top_above_the_reactants_eV": {"rev-vdW-DF2": 0.11, "r²SCAN+rVV10": 0.06, "optB88-vdW": 0.23, "RPBE": 0.56, "range": "0.50 eV, 208% of their mean size (0.17 eV without RPBE)"}, "top_above_the_free_molecule_eV": {"rev-vdW-DF2": -5.42, "r²SCAN+rVV10": -6.06, "optB88-vdW": -5.31, "RPBE": -1.76, "range": "4.30 eV, 93% of their mean size (0.75 eV without RPBE)", "signs": "agree"}, "reaction_energy_eV": {"rev-vdW-DF2": -0.16, "r²SCAN+rVV10": -0.18, "optB88-vdW": -0.1, "RPBE": -0.11, "range": "0.08 eV, 58% of their mean size (0.08 eV without RPBE)", "signs": "agree"}, "rates": {"about": "By transition-state theory, at kT/h over the highest in free energy of the top and the two sides, with no tunnelling, diffusion or count of equivalent paths. Where two fragments meet, a constant is per site, and is to be multiplied by both coverages. The adsorbate's atoms vibrate harmonically on a rigid slab, with imaginary modes and those under 50 cm⁻¹ raised to that, which understates the entropy of what is loosely bound.", "°C": [200, 300, 400], "forward": {"rev-vdW-DF2_zero_point_change_to_the_top_eV": -0.05, "rev-vdW-DF2_prefactor_over_the_top_at_300_°C_per_s": "6.9e+11", "log10_rate_constant_per_s": {"rev-vdW-DF2": [11.2, 11.3, 11.4], "r²SCAN+rVV10": [11.7, 11.7, 11.8], "optB88-vdW": [10.0, 10.3, 10.6], "RPBE": [6.4, 7.4, 8.1], "range": [5.3, 4.3, 3.7], "range_without_RPBE": [1.7, 1.4, 1.2]}}, "backward": {"rev-vdW-DF2_zero_point_change_to_the_top_eV": -0.02, "rev-vdW-DF2_prefactor_over_the_top_at_300_°C_per_s": "7.2e+11", "log10_rate_constant_per_s": {"rev-vdW-DF2": [9.2, 9.7, 10.0], "r²SCAN+rVV10": [9.5, 9.9, 10.2], "optB88-vdW": [8.7, 9.2, 9.6], "RPBE": [4.9, 6.2, 7.0], "range": [4.6, 3.7, 3.2], "range_without_RPBE": [0.8, 0.7, 0.6]}}, "from_the_gas": {"about": "Of an ideal gas that is trapped at every collision, and then either leaves or takes this step, on 15 sites a nm².", "collisions_per_site_and_s_at_10_Pa": [4600.0, 4200.0, 3900.0], "log10_chance_per_collision": {"rev-vdW-DF2": [0.0, 0.0, 0.0], "r²SCAN+rVV10": [0.0, 0.0, 0.0], "optB88-vdW": [0.0, 0.0, 0.0], "RPBE": [0.0, 0.0, 0.0], "range": [0.0, 0.0, 0.0], "range_without_RPBE": [0.0, 0.0, 0.0]}}}, "in_rev-vdW-DF2": {"apart": {"Mo((CH3)3CN)2Cl2*": "Mo to 3 Mo; N to 1 Mo (×2); Cl to 3 Mo (×2)", "Mo((CH3)3CN)2Cl*": "Mo to 4 Mo; N to 1 Mo; N to 2 Mo; Cl to 2 Mo", "Cl*": "Cl to 3 Mo"}, "along_the_path": {"before": {"eV_against_the_top_on_the_structures_mesh": -0.08, "parting_Mo1–Cl30_Å": 3.14, "bonded": "Mo to 4 Mo; N to 2 Mo; N to 3 Mo; Cl to 3 Mo; Cl to 2 Mo"}, "top": {"eV_against_the_top_on_the_structures_mesh": 0.0, "parting_Mo1–Cl30_Å": 3.83, "bonded": "Mo to 4 Mo; N to 2 Mo; N to 3 Mo; Cl to 2 Mo (×2)"}, "after": {"eV_against_the_top_on_the_structures_mesh": -0.16, "parting_Mo1–Cl30_Å": 4.79, "bonded": "Mo to 4 Mo; N to 2 Mo; N to 3 Mo; Cl to 3 Mo; Cl to 2 Mo"}}, "at_the_top": {"bonds_to_the_slab_Å": {"Mo1–Mo(s)": [2.51, 2.51, 2.77, 3.0], "N15–Mo(s)": [2.08, 2.28], "N29–Mo(s)": [2.14, 2.25, 2.41], "Cl30–Mo(s)": [2.53, 2.53], "Cl31–Mo(s)": [2.6, 2.67]}, "own_bonds_Å": {"C2–C6": 1.53, "C6–C7": 1.54, "C6–C11": 1.53, "Mo1–N15": 2.06, "C6–N15": 1.51, "C16–C20": 1.54, "C20–C21": 1.53, "C20–C25": 1.53, "Mo1–N29": 2.13, "C20–N29": 1.51, "Mo1–Cl31": 2.6}, "bader_charge_e": -2.32, "bader_charges_e": {"Mo1": 0.84, "C2": 0.01, "C6": 0.33, "C7": 0.01, "C11": -0.08, "N15": -1.18, "C16": -0.04, "C20": 0.32, "C21": -0.0, "C25": -0.04, "N29": -1.22, "Cl30": -0.63, "Cl31": -0.63}, "work_function_eV": {"clean": 4.84, "with_it": 3.76}, "d_band_centre_of_the_bonded_atoms_when_clean_eV": -0.2, "largest_move_of_a_slab_atom_Å": 0.26, "wavenumbers_cm-1": "37i 67 79 85 96 103 107 114 126 136 137 143 164 185 205 210 215 222 227 230 252 257 269 281 297 312 352 357 374 381 391 470 475 489 506 535 549 748 755 849 857 871 881 895 900 919 929 975 981 989 998 1125 1129 1186 1188 1198 1204 1285 1296 1327 1343 1358 1366 1390 1394 1406 1417 1419 1426 1430 1435 1440 1449 1463 1467 2653 2673 2789 2838 2882 2907 2918 2953 2955 2970 2981 2982 2987 2990 3004 3022 3030 3043", "structure_Å": "Mo1 0.00 0.00 1.91; C2 0.11 3.38 3.60; H3 -0.19 3.99 4.46; H4 0.86 2.65 3.95; H5 0.60 4.03 2.86; C6 -1.10 2.67 2.99; C7 -1.71 1.69 4.00; H8 -1.02 0.88 4.28; H9 -2.63 1.24 3.60; H10 -1.97 2.23 4.93; C11 -2.18 3.72 2.68; H12 -3.08 3.23 2.25; H13 -1.77 4.53 2.02; H14 -2.51 4.25 3.59; N15 -0.72 1.93 1.73; C16 1.81 -0.24 4.02; H17 1.29 -1.18 3.71; H18 2.31 -0.49 4.97; H19 1.07 0.55 4.25; C20 2.82 0.22 2.96; C21 3.45 1.55 3.36; H22 3.88 1.49 4.37; H23 2.73 2.38 3.32; H24 4.28 1.81 2.67; C25 3.92 -0.85 2.86; H26 3.51 -1.83 2.58; H27 4.71 -0.51 2.15; H28 4.45 -0.96 3.82; N29 2.09 0.33 1.64; Cl30 1.30 -3.59 2.15; Cl31 -2.25 -1.25 2.29; Mo(s) 0.91 1.58 0.18; Mo(s) 1.76 -1.09 0.07; Mo(s) -1.87 1.44 0.06; Mo(s) -1.02 -1.26 -0.01; Mo(s) 3.56 1.40 0.06; Mo(s) 2.70 -3.75 0.05; Mo(s) -0.07 -3.73 0.03; Mo(s) -3.73 -1.11 0.07"}}, "notes": ["Whatever has over nine atoms other than H is in a wider cell than the rest. Each energy is taken against its own cell's clean slab."], "doubts": ["Some of these results are doubtful; see the notes after them."], "notes_on_the_results": {"doubts": ["On PET-MAD the molecule broke as it landed in 58 of 112 tries, so it probably also has a faster way to split than this one."]}, "run_times": ["a search for a fragment's poses with the learned potential PET-MAD (131 atoms): 2,173 s on 16 vCPUs (AMD EPYC).", "a search for a step's saddles with the learned potential PET-MAD (131 atoms): 1,099 s on 16 vCPUs (AMD EPYC).", "rev-vdW-DF2 search for a saddle and its ends in our DFT code, with the learned potential PET-MAD choosing the steps, 4 runs (131 atoms): 760 to 2,601 s each on 16 vCPUs (AMD EPYC).", "rev-vdW-DF2 relaxation of a slab in our DFT code (100 atoms): 112 s on 16 vCPUs (AMD EPYC).", "rev-vdW-DF2 single point on a slab in our DFT code, with a search for lower electronic states, 3 runs (100 to 131 atoms): 64 to 946 s each on 16 vCPUs (AMD EPYC).", "r²SCAN+rVV10 single point on a slab in our DFT code, with a search for lower electronic states, 2 runs (100 to 131 atoms): 253 to 488 s each on 16 vCPUs (AMD EPYC).", "optB88-vdW single point on a slab in our DFT code, with a search for lower electronic states, 2 runs (100 to 131 atoms): 78 to 189 s each on 16 vCPUs (AMD EPYC).", "RPBE single point on a slab in our DFT code, with a search for lower electronic states, 2 runs (100 to 131 atoms): 63 to 133 s each on 16 vCPUs (AMD EPYC).", "searches for saddles and their ends with a learned potential, and not DFT (131 atoms): 9 s on one shared H100.", "rev-vdW-DF2 force constants of an adsorbate by finite differences in our DFT code, 6 runs (131 atoms): 1,526 to 2,138 s each on 16 vCPUs (AMD EPYC, Intel Xeon)."]}